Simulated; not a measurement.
{"formula": "SrGe3Se4", "space_group": "Pm", "property": "refractive index and optical absorption", "method": {"name": "r²SCAN+rVV10 by independent particles, moved to HSE06's gap, without excitons, local fields, phonons or spin–orbit coupling", "program": "dft", "known_error": "In our tests on 54 crystals with direct gaps over 1.2 eV, it missed the refractive index measured below the gap by 3% on average, while Abbe numbers were about a quarter too high, and absorption near the edge was often only half the measured."}, "notes": ["Coordinates of k are in the reciprocal axes of the conventional cell."], "caution": "Some of these results are doubtful; see the notes after them.", "values": {"refractive_index_at_long_wavelengths": 3.49, "electronic_permittivity": 12.2, "refractive_index_at_589_nm": 4.09, "refractive_index_at_589_nm_by_polarisation": {"at 38° from a": 3.7, "at 38° from c": 3.87, "along b": 4.66}, "birefringence_at_long_wavelengths": 0.495, "birefringence_at_589_nm": 0.961, "abbe_number": null, "onset_of_direct_absorption_at_1_per_μm_eV": 0.94, "onset_above_band_gap_eV": 0.05, "onset_of_direct_absorption_at_10_per_μm_eV": 1.78, "direct_absorption_at_589_nm_per_μm": 18, "efficiency_of_an_ideal_solar_cell_0.5_μm_thick_by_direct_absorption_percent": 27.6}, "structure": {"cell": {"a": 4.351, "b": 3.996, "c": 11.337, "beta": 89.88}, "sites": [["Sr", "1a", 0, 0, 0], ["Ge", "1a", 0.22, 0, 0.4945], ["Ge", "1b", 0.5485, 0.5, 0.2872], ["Ge", "1b", 0.8113, 0.5, 0.7707], ["Se", "1a", 0.4437, 0, 0.7726], ["Se", "1a", 0.9353, 0, 0.2883], ["Se", "1b", 0.4992, 0.5, 0.07], ["Se", "1b", 0.8715, 0.5, 0.5558]], "relaxed_in": "r²SCAN+rVV10", "starting_structure": "a calculated one from the Open Quantum Materials Database"}, "ground_state": {"method": "r²SCAN+rVV10", "program": "dft", "energy_above_hull_meV_per_atom": 76, "magnetic_order": "none"}, "notes_on_the_results": {"notes": ["Every transition is moved up by 0.22 eV, which makes the least direct gap 0.89 eV, as in HSE06. That is also its band gap.", "The transition across r²SCAN+rVV10's least direct gap, at the zone-boundary point k = (0.5, 0, 0), is allowed: its Kane energy 2|p|²/m is 1.25 eV, as a mean over polarisations.", "Some polarisation reaches 1 per μm at 0.89 eV, and at 1.19 eV all of them do, a spread of 0.30 eV. The first polarisation lies nearly perpendicular to the bc plane and the last nearly perpendicular to the ab plane, 81° apart.", "Up to 8 eV, the mean ε₂, smoothed by 0.1 eV, has a peak of 15 at 4.2 eV.", "Light of 589 nm lies above the direct gap, so the index there is the real part of a complex one, which we haven't tested and which can change fast with the wavelength. The mean index rises by 0.1183 from 656 to 486 nm, for an Abbe number of 26.1, which doesn't count, since the crystal absorbs at or near those wavelengths.", "Sunlight (AM1.5G) offers 52.1 mA/cm² above the band gap of 0.89 eV, of which a film 500 nm thick on a mirror, with no reflection at its front, absorbs 49.8. With only the radiative loss of a perfect absorber with that gap, a film's efficiency would be 27.6%.", "The onsets share the error of HSE06's gap. In our tests on 27 semiconductors to which it gave under 1 eV, HSE06 missed the measured gap by 0.2 eV on average.", "The remaining notes are on the crystal's structure and ground state.", "At its size, the gap in r²SCAN+rVV10 is typically 20 to 40% too narrow, by our tests, and can be under half the real one."]}, "run_times": {"this_property": ["HSE06 single point with band energies (8 atoms, 72 k-points, bands at 4 k-points): 37 s on 16 vCPUs (AMD EPYC).", "r²SCAN+rVV10 single point with independent-particle optics, 2 runs (8 atoms, 168 k-points): 51 s (1 k-point for the optics, 18 empty bands) and 10 min (42 empty bands, k·p interpolation between the k-points) on 4 vCPUs (AMD EPYC).", "Together these used 55 vCPU-minutes."]}}